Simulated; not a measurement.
{"material": "amorphous Si₆₁Al₂₃Ge₁₆ oxide", "family": "silicate glasses and oxynitrides", "design": {"base": "Si", "second": "Al", "second_percent": 23, "third": "Ge", "third_percent": 16, "fourth": null, "fourth_percent": 0, "nitrogen": 0}, "nominal_atomic_percent": {"Al": 7.97, "Ge": 5.55, "O": 65.34, "Si": 21.14}, "method": "One cell of this glass, which learned potentials quenched from the melt and DFT then relaxed. One cell's values scatter about the glass's. Springs kept the hot anions from pairing. So fast a quench leaves more disorder than a real glass has, and the composition may really crystallise or unmix. VASP then calculated the cells in r²SCAN+rVV10 at one k-point, without spin. A cell counts as relaxed if no force is over 0.15 eV/Å. A learned potential proposes how the ions follow a strain or a field, and directions in which it slides are pinned. That can leave one cell's modulus a fifth too high. The moduli are Voigt's averages, an upper bound. Neighbours are counted within 1.32 times the cation's usual distance to its three nearest anions, and their means are over the cations. The mean bond length averages each kind of bond's median. The formation energy is from the elements' crystals and molecules, whose runs had their own cutoff and k-meshes, with no correction. The electrons' responses are plain r²SCAN's. The spectrum is of independent electrons on a finer mesh, with the empty bands raised by HSE06's shift. Tauc's line is fitted where α is 30,000 to 200,000 per cm, and no gap is given where it ends well below the cells' lowest transitions. The index is at 633 nm, from ε∞ in a finite field, with that spectrum's dispersion.", "check_against_measurements": {"summary": "Against measurements on dense films and bulk glasses of oxides and oxynitrides, this method's mean error, and its root-mean-square error in a change, were: density 1% low and 5% (45 cases); Young's modulus 18% low and 21% (29 cases); index 1% high and 3% (34 cases); dielectric constant κ 3% low and 37% (76 cases); Tauc gap 13% low and 23% (31 cases, and 1 with no value). Over amorphous materials of all sorts, they were 1% high and 2% for 50 bond lengths, and 1% high and 13% for 53 coordination numbers. No formation energy or thermal conductivity was compared.", "properties": {"density": {"bar": "met", "least_change_taken_as_resolved": "12%"}, "Young's modulus": {"bar": "missed, with an error in a change of 21% (23% among films), against a bar of 11% and 64% for predicting no change", "least_change_taken_as_resolved": "26%"}, "refractive index": {"bar": "missed, with an error in a change of 4.1% among films, against a bar of 3.5% and 19% for predicting no change", "least_change_taken_as_resolved": "7%"}, "dielectric constant κ": {"bar": "missed, with an error in a change of 37% (45% among films), against a bar of 15% and 90% for predicting no change", "least_change_taken_as_resolved": "57%"}, "Tauc gap": {"bar": "missed, with an error in a change of 23%, against a bar of 9% and 39% for predicting no change", "least_change_taken_as_resolved": "26%"}, "mean bond length": {"bar": "missed, with an error in a change of 2.7% among films, against a bar of 2% and 22% for predicting no change", "least_change_taken_as_resolved": "4%"}, "mean coordination number": {"bar": "missed, with an error in a change of 13% (15% among films), against a bar of 10% and 69% for predicting no change", "least_change_taken_as_resolved": "17%"}}}, "atoms_in_the_cell": {"Al": 8, "Ge": 6, "O": 66, "Si": 21}, "density_g_per_cm3": 2.671, "youngs_modulus_gpa": 73.47, "mean_coordination": 4.0, "mean_bond_length_angstrom": 1.671, "formation_energy_ev_per_atom": -2.745, "bulk_modulus_gpa": 48.091, "shear_modulus_gpa": 29.497, "failures": [], "structure_from_the_learned_potential": {"cubic_cell_side_angstrom": 11.287, "positions_angstrom": {"Al": [[10.699, 0.56, 0.241], [10.589, 8.317, 6.087], [5.808, 10.091, 3.14], [3.7, 3.198, 1.17], [8.093, 4.333, 7.366], [9.536, 1.724, 2.787], [11.139, 8.503, 10.846], [9.308, 10.989, 6.84]], "Ge": [[6.827, 8.968, 6.077], [3.214, 9.873, 4.269], [5.409, 5.105, 8.782], [3.11, 4.032, 4.343], [1.897, 6.351, 6.038], [6.849, 6.471, 1.954]], "O": [[3.563, 8.161, 4.221], [4.698, 10.573, 10.803], [0.892, 8.587, 9.383], [10.783, 4.514, 0.011], [2.238, 2.697, 7.753], [2.202, 10.039, 5.686], [8.569, 5.76, 8.156], [11.065, 10.448, 10.473], [9.837, 0.488, 8.317], [5.289, 3.156, 0.397], [9.817, 8.091, 7.623], [2.206, 1.323, 3.452], [3.015, 7.199, 7.082], [10.956, 2.937, 7.61], [2.976, 6.964, 1.987], [7.727, 8.067, 9.281], [1.299, 10.934, 8.037], [6.965, 4.83, 1.509], [2.17, 3.627, 0.452], [0.814, 0.527, 1.243], [3.499, 1.67, 9.881], [7.037, 7.481, 0.526], [3.777, 3.673, 2.814], [3.394, 8.075, 11.047], [9.356, 0.366, 1.467], [10.347, 2.012, 10.695], [1.158, 5.041, 6.922], [7.442, 7.477, 6.683], [8.095, 6.874, 3.101], [5.365, 6.507, 2.891], [2.386, 10.201, 2.72], [8.45, 2.924, 8.322], [1.51, 3.377, 4.695], [2.435, 10.54, 10.314], [9.762, 3.069, 1.804], [4.024, 9.055, 8.692], [4.783, 2.09, 7.688], [4.932, 8.934, 2.179], [8.174, 1.818, 3.821], [5.225, 6.756, 8.352], [10.849, 10.173, 6.229], [6.199, 4.273, 7.351], [0.686, 7.461, 5.6], [3.952, 4.196, 9.042], [1.611, 6.1, 11.167], [6.391, 5.021, 10.175], [2.822, 5.712, 4.694], [8.838, 9.307, 2.42], [3.326, 1.028, 1.106], [1.06, 1.084, 5.865], [6.563, 2.095, 5.81], [4.689, 10.786, 4.278], [0.969, 8.391, 0.862], [4.306, 3.569, 5.559], [7.75, 10.305, 6.617], [9.624, 7.785, 11.027], [9.144, 1.445, 6.244], [8.427, 3.89, 5.71], [10.903, 1.528, 3.806], [1.135, 4.278, 9.394], [9.43, 8.362, 4.828], [8.036, 9.857, 11.271], [6.857, 11.008, 2.142], [8.12, 3.354, 11.089], [6.955, 9.039, 4.25], [5.139, 8.768, 6.462]], "Si": [[1.059, 10.887, 6.424], [3.758, 9.355, 10.216], [9.718, 3.278, 0.23], [8.195, 10.47, 1.477], [2.087, 0.397, 2.153], [2.185, 7.378, 0.66], [1.015, 3.775, 7.893], [1.096, 4.57, 10.971], [8.09, 2.372, 5.293], [3.564, 0.454, 10.88], [5.435, 2.971, 6.499], [8.424, 8.348, 3.637], [4.201, 7.635, 2.808], [4.348, 7.893, 7.584], [8.44, 7.342, 7.986], [1.001, 10.17, 9.402], [8.103, 8.259, 10.851], [9.654, 2.017, 7.842], [3.588, 2.667, 8.599], [6.67, 3.997, 0.156], [1.016, 1.864, 4.438]]}}, "structure_relaxed_by_dft": {"cubic_cell_side_angstrom": 11.262, "positions_angstrom": {"Al": [[10.68, 0.567, 0.233], [10.572, 8.313, 6.072], [5.795, 10.081, 3.124], [3.685, 3.144, 1.164], [8.067, 4.316, 7.341], [9.508, 1.709, 2.77], [11.12, 8.473, 10.813], [9.287, 10.954, 6.841]], "Ge": [[6.81, 8.949, 6.056], [3.21, 9.863, 4.273], [5.391, 5.101, 8.758], [3.102, 4.021, 4.324], [1.899, 6.349, 6.011], [6.829, 6.456, 1.964]], "O": [[3.553, 8.148, 4.242], [4.707, 10.55, 10.799], [0.901, 8.567, 9.353], [10.759, 4.517, 0.015], [2.223, 2.681, 7.736], [2.204, 10.03, 5.693], [8.544, 5.737, 8.142], [11.043, 10.421, 10.458], [9.81, 0.478, 8.32], [5.275, 3.125, 0.387], [9.787, 8.081, 7.602], [2.204, 1.32, 3.458], [2.991, 7.204, 7.076], [10.917, 2.941, 7.596], [2.974, 6.939, 2.009], [7.689, 8.044, 9.249], [1.312, 10.939, 8.039], [6.943, 4.815, 1.508], [2.16, 3.581, 0.441], [0.824, 0.547, 1.228], [3.484, 1.66, 9.862], [7.013, 7.471, 0.533], [3.768, 3.658, 2.795], [3.401, 8.05, 11.042], [9.339, 0.37, 1.45], [10.328, 2.019, 10.656], [1.161, 5.033, 6.895], [7.43, 7.445, 6.639], [8.095, 6.858, 3.096], [5.367, 6.492, 2.935], [2.378, 10.174, 2.713], [8.408, 2.906, 8.3], [1.486, 3.39, 4.667], [2.437, 10.513, 10.313], [9.734, 3.059, 1.794], [4.012, 9.046, 8.683], [4.777, 2.065, 7.677], [4.921, 8.907, 2.183], [8.154, 1.79, 3.807], [5.219, 6.752, 8.323], [10.832, 10.156, 6.241], [6.18, 4.26, 7.326], [0.683, 7.455, 5.569], [3.935, 4.186, 9.011], [1.634, 6.071, 11.151], [6.364, 5.023, 10.162], [2.846, 5.706, 4.684], [8.816, 9.294, 2.393], [3.334, 1.042, 1.118], [1.039, 1.101, 5.86], [6.555, 2.079, 5.8], [4.684, 10.784, 4.264], [0.967, 8.363, 0.861], [4.283, 3.539, 5.55], [7.728, 10.288, 6.604], [9.601, 7.755, 10.989], [9.132, 1.425, 6.234], [8.427, 3.869, 5.692], [10.877, 1.512, 3.78], [1.126, 4.277, 9.37], [9.417, 8.392, 4.812], [8.021, 9.839, 11.22], [6.833, 10.997, 2.112], [8.1, 3.348, 11.056], [6.943, 9.03, 4.225], [5.124, 8.769, 6.449]], "Si": [[1.061, 10.882, 6.426], [3.765, 9.328, 10.213], [9.695, 3.283, 0.221], [8.172, 10.456, 1.45], [2.085, 0.398, 2.154], [2.189, 7.351, 0.677], [1.01, 3.771, 7.87], [1.099, 4.553, 10.948], [8.082, 2.351, 5.281], [3.571, 0.454, 10.865], [5.422, 2.949, 6.485], [8.413, 8.342, 3.621], [4.194, 7.611, 2.834], [4.332, 7.89, 7.569], [8.413, 7.319, 7.96], [1.009, 10.153, 9.389], [8.078, 8.234, 10.818], [9.628, 2.008, 7.836], [3.577, 2.652, 8.577], [6.647, 3.982, 0.152], [1.004, 1.87, 4.428]]}}, "run_times": ["melt and quench on the learned potential PET-MAD-S 1.6 (with VASP's single points, to correct its pressure), 6 runs (98 to 101 atoms): 7,199 to 15,813 s each on 4 vCPUs (AMD EPYC, Intel Xeon).", "r²SCAN+rVV10 relaxation in VASP, 6 runs (98 to 101 atoms): 493 to 1,123 s each on 16 vCPUs (AMD EPYC, Intel Xeon).", "r²SCAN response to a field in VASP, 4 runs (98 to 101 atoms): 991 to 2,062 s each on 16 vCPUs (AMD EPYC, Intel Xeon).", "r²SCAN+rVV10 force constants in VASP, 4 runs (98 to 101 atoms): 842 to 1,354 s each on 16 vCPUs (AMD EPYC, Intel Xeon).", "r²SCAN+rVV10 elastic constants in VASP, 6 runs (98 to 101 atoms): 1,732 to 3,555 s each on 16 vCPUs (AMD EPYC).", "HSE06 levels in VASP, 4 runs (98 to 101 atoms): 195 to 227 s each on 16 vCPUs (AMD EPYC).", "r²SCAN optical spectrum in VASP, 4 runs (98 to 101 atoms): 564 to 885 s each on 16 vCPUs (AMD EPYC).", "r²SCAN response to a field in VASP (again, by damped steps, as the Born charges had missed their sum rule), 2 runs (98 to 101 atoms): 1,531 to 2,455 s each on 16 vCPUs (AMD EPYC, Intel Xeon)."]}